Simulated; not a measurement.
{"formula": "AuGaS2", "space_group": "Cc", "property": "point defect", "of": {"defect": "interstitial H"}, "method": {"name": "r²SCAN supercell at one k-point, searched from several starting structures in PBEsol, corrected for its size, and set against HSE06's band edges", "program": "VASP 6.6.1, with our DFT code for the band edges and the permittivity, and pydefect 0.10.1 for the correction", "known_error": "Hydrogen's levels were 0.07 eV from measured ones on average in eight semiconductors; formation energies were 0.5 eV off for Schottky and Frenkel pairs, nearly all in halides, and a like calculation of neutral oxygen vacancies was 0.8 eV off."}, "notes": ["Charges from +1 to −1 were calculated, in a supercell of 48 atoms whose images lie 10.6 Å apart. There, at one mean-value k-point, away from Γ, VASP relaxed 13 defect structures with PBEsol, and then, with r²SCAN, the best at each charge that the defect held. A relaxation stops, often at its first step in the second functional, once it is predicted to gain under 4 meV more in the first or 8 meV in the second, and that gain is counted. One that runs out of steps may have up to 50 meV left. The size correction (after Kumagai and Oba) uses a static permittivity of 8.5 to 10.8 by axis.", "H₂ is taken as no richer than at 1000 K and 1 bar, and all else is at 0 K. Steam and hydrogen's other gaseous compounds are counted only as solids at 0 K, so in a crystal that hydrogen reduces easily the true formation energy is higher.", "Only its likeliest places were calculated, so a lower one may have been missed. Only the nearest neighbours are listed, so longer bonds may be left out.", "The remaining notes are on the crystal's structure and ground state.", "The gap in r²SCAN is typically 20 to 30% too narrow, by our tests.", "With spin–orbit coupling a gap in r²SCAN is usually too narrow, so it needn't be nearer the real one than the gap without."], "caution": "The crystal's structure or ground state is in some doubt; see the notes after the results.", "values": {"host_band_gap_eV": 2.15, "stable_charges": [1, -1], "further_charges_may_be_stable": true, "transition_levels": [{"charges": "+1/-1", "above_valence_band_eV": 1.36, "below_conduction_band_eV": 0.79}], "formation_energy_with_fermi_level_at_valence_band_top_eV": {"+1": 0.64, "0": 2.05, "-1": 3.35}, "formation_energy_with_fermi_level_in_mid_gap_eV": 1.71, "growth_for_these_energies": {"favours_the_defect": "most", "chemical_potentials_from_elements_at_0_K_eV": {"H": -0.71}, "in_equilibrium_with": ["H₂ gas at 1000 K and 1 bar"]}, "capture_of_a_carrier": {"charge_before": -1, "captures": "hole", "zero_phonon_line_eV": 1.3, "relaxation_energy_eV": 0.83, "mean_phonon_energy_meV": 77, "huang_rhys_factor": null, "classical_barrier_to_nonradiative_capture_eV": 0.07, "emission_peak_if_radiative_eV": null, "emission_width_at_300_K_eV": null}}, "structure": {"cell": {"a": 8.648, "b": 8.611, "c": 6.265, "beta": 131.18}, "sites": [["Au", "4a", 0, 0.0125, 0], ["Ga", "4a", 0.0865, 0.3797, 0.4597], ["S", "4a", 0.1691, 0.38, 0.1793], ["S", "4a", 0.2568, 0.1706, 0.7707]], "relaxed_in": "r²SCAN", "starting_structure": "a calculated one from the Alexandria database"}, "ground_state": {"method": "r²SCAN", "program": "our DFT code", "energy_above_hull_meV_per_atom": 34, "magnetic_order": "none"}, "notes_on_the_results": {"notes": ["Aligned by the mean electrostatic potential, HSE06's valence-band top lies 0.33 eV below r²SCAN's, and its conduction-band bottom 0.09 eV above r²SCAN's, whose gap is 1.72 eV with the supercell's settings. These values leave out spin–orbit coupling, which narrows the ground state's gap by 0.15 eV. Unless it is said below, a deep level stays put while those edges move, so its depth changes by that edge's shift.", "The level (+1/−1) takes more than one electron at once, but there the charge 0 lies 0.06 eV higher, so near that a negative U isn't shown.", "At a charge of +1, it has 1 S at 1.37 Å. At a charge of −1, it has 1 Ga at 1.66 Å and 1 Au at 1.85 Å.", "At a charge of −1 the defect can capture a hole from the valence-band top, which frees 1.30 eV. The atoms then move, by 8.4 amu^½ Å in mass-weighted distance, and give 0.83 eV to phonons, so the emission peaks at 0.47 eV. Of that relaxation, 0.07 eV is the correction for the cell's size, mostly for the ions' polarisation beyond it. The motion and its forces are only those within the cell. By the forces that set off that motion, the phonons' mean energy is 77 meV, and so the Huang–Rhys factor is 11. That makes the band 0.60 eV wide at half its height in the cold, and 0.63 eV at 300 K. The two states' parabolas cross 0.07 eV up, which is the classical barrier to capture without light. Any error in HSE06's gap passes into these energies. This capture is at the level (0/−1), 1.30 eV above the valence-band top and 0.85 eV below the conduction-band bottom. That isn't among the levels above, since the state at a charge of 0 misses being stable by 0.06 eV where it comes nearest. In that state, with one unpaired electron and 51% of the atoms' spin on two Au and one H, it has 2 Au at 1.76 to 1.81 Å. Stiff modes rule the phonons' mean energy, and far softer ones the atoms' motion, so that Huang–Rhys factor can't be trusted. By these energies so much of what the capture frees goes to phonons that it would hardly give light, so its peak and width are only for information. In our tests in GaN, this method's emission peaks were 0.15 to 0.9 eV too low.", "The remaining notes are on the crystal's structure and ground state.", "Learned potentials relaxed some other structures of this formula and put them higher, and DFT didn't calculate them, so one may still be lower."]}, "run_times": {"this_property": ["Our DFT code, r²SCAN single point (8 atoms, 60 k-points): 22 s on 4 vCPUs (Intel Xeon).", "Our DFT code, HSE06 single point with band energies (8 atoms, 60 k-points, bands at 4 k-points): 75 s on 16 vCPUs (Intel Xeon).", "Our DFT code, r²SCAN single point with band energies (8 atoms, 5×5×5 k-mesh, bands at 4 k-points): 6 s on 4 vCPUs (AMD EPYC).", "Our DFT code, r²SCAN DFPT Γ-point phonons, permittivity and Born charges with their ground state (8 atoms, 100 k-points, further k-points of its own for the field's response): 90 s on 16 vCPUs (Intel Xeon).", "pydefect, finite-size charge corrections, 22 runs: 2 to 4 s each on 4 vCPUs, summing to 51 s.", "Its runs, timed or not, include those on the perfect crystal, and any on an element, but not those behind its hull of competing phases."]}}